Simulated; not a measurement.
{"material": "Pnma TlF₃(010) on Pnma Mg₂SiO₄(100)", "family": "junctions of semiconductors and insulators", "design": {"substrate": "Mg2SiO4", "film": "TlF3", "fit": 1}, "method": "One abrupt interface between two stoichiometric slabs in vacuum, at 0 K, with the film strained to the substrate. Indices are on the axes of each space group's standard setting. Each crystal was relaxed beforehand in r²SCAN+rVV10 in VASP. The learned potential PET-MAD ranked its faces and endings, and with D3 chose the arrangement, and but for magnetic metals and some other magnets set the film's thinning and inner displacements and each slab's far face, which DFT holds as they are. r²SCAN+rVV10 in our DFT code (PAW, 480 eV, dipole correction) relaxed up to 6 Å on each side of the interface, and the same atoms of each slab alone, for up to three pairs of endings. The values are those of the pair with the highest work of separation less the cost of its two cuts, which is the potential's less what the bare slabs gain in DFT. Band edges are those of the unstrained bulk crystals in HSE06, plus any spin–orbit shift from r²SCAN in VASP, lined up by the atoms' potentials in each slab's middle, and followed to the interface along any field there.", "check_against_measurements": {"summary": "The valence offsets were compared with published measurements on 103 pairs, whatever face was measured, and the conduction offsets on 40, many of them derived from measured gaps. They were 0.91 and 0.93 eV off (root mean square). Half of the valence offsets were within 0.38 eV, but 19 missed by over 1 eV, and the worst by 3.9 eV. Sorted afterwards, those with a face that is said to be made neutral by a partly filled plane, or with a warning of a field, did no better than predicting no change, and those with a gap of over 6 eV were about 1.2 eV off. The work and the dipole are unchecked. About a fifth of the library was added after this comparison: most of its magnets, ordered alloys and semimetals, every crystal of over 24 atoms, and those with Pr, Nd or a noble gas.", "properties": {"valence offset": {"bar": "missed, with a mean error in a change of 0.92 eV, against a bar of 0.35 and 1.76 for predicting no change", "least_change_taken_as_resolved": "0.95 eV"}, "conduction offset": {"bar": "missed, with a mean error in a change of 0.70 eV, against a bar of 0.35 and 1.42 for predicting no change", "least_change_taken_as_resolved": "0.95 eV"}}}, "warnings": ["Only those faces of Mg₂SiO₄ that have small cells were tried, so it may have one of lower energy.", "Nothing tests how far the two crystals would react in time, or whether this interface could be grown. Other faces, endings or oxygen contents can give very different values."], "caution": "Some of these results are doubtful; see the notes after them.", "substrate": {"formula": "Mg2SiO4", "space_group": "Pnma", "lattice_lengths_A": [10.116, 5.941, 4.739], "face": "(100)", "cells_in_the_ending": 1, "outer_planes_before_relaxing": "Mg, O₂ at 0.6 Å, SiO at 1.3 Å, O at 1.7 Å", "on_the_relaxed_bare_face": "each element's outermost atom lies at a depth of 0.0 Å for Mg, 0.2 Å for O and 0.9 Å for Si", "hse06_gap_eV": 6.78, "r2scan_rvv10_gap_without_spin_orbit_coupling_eV": 5.67, "spin_orbit_coupling_included": false, "bare_ionisation_energy_eV": 6.57, "bare_electron_affinity_eV": -0.21}, "film": {"formula": "TlF3", "space_group": "Pnma", "lattice_lengths_A": [5.979, 6.957, 4.694], "face": "(010)", "cells_in_the_ending": 1, "outer_planes_before_relaxing": "F₂, Tl₂F₂ at 1.3 Å, F₂ at 2.6 Å", "on_the_relaxed_bare_face": "each element's outermost atom lies at a depth of 0.0 Å for F and 1.3 Å for Tl", "note": "The lattice lengths are the unstrained crystal's, and the bare levels the strained film's.", "hse06_gap_eV": 3.24, "r2scan_rvv10_gap_without_spin_orbit_coupling_eV": 1.88, "spin_orbit_coupling_included": true, "bare_ionisation_energy_eV": 11.21, "bare_electron_affinity_eV": 7.97}, "fit": "1 cell of TlF₃(010) on 1 of Mg₂SiO₄(100), with [001] along [001], in 28.2 Å² and 104 atoms; the film is strained by +1.0% and −0.6% in the plane and +0.6% along its normal", "values": {"valence_offset_eV": -2.61, "conduction_offset_eV": -6.15, "work_of_separation_J_per_m2": 1.23, "shortest_distance_across_A": 2.02, "interface_dipole_eV": 2.03, "alignment": "staggered (type II), with the lower conduction edge in TlF₃ and the higher valence edge in Mg₂SiO₄"}, "standard_errors": {"valence_offset_eV": 0.2, "conduction_offset_eV": 0.2, "interface_dipole_eV": 0.2}, "definitions": {"valence_offset_eV": "The film's valence edge less the substrate's.", "conduction_offset_eV": "The film's conduction edge less the substrate's.", "work_of_separation_J_per_m2": "The energy to part the interface into two relaxed slabs, with the film still strained.", "shortest_distance_across_A": "The shortest distance between an atom of the substrate and one of the film.", "interface_dipole_eV": "How far joining raises the film's levels against the substrate's, from where a common vacuum level puts them.", "standard_errors": "Rough allowances for tied endings, a field in a slab, charge in r²SCAN's bands or a semimetal's gap on the k-mesh. They aren't statistical, and leave out the method's own error."}, "search": ["the learned potential PET-MAD, with D3's dispersion, relaxed 32 placings, and has a work of separation of 1.62 J/m² for this one", "Mg₂SiO₄ ends, before relaxing and in one cell of its face, in Mg, O₂ at 0.6 Å, SiO at 1.3 Å, O at 1.7 Å", "TlF₃ ends, before relaxing and in one cell of its face, in F₂, Tl₂F₂ at 1.3 Å, F₂ at 2.6 Å"], "other_endings": [], "bonding": "shortest distance across 2.02 Å (F–Mg, the film's atom first); contacts within 1.17 times their covalent radii and 0.7 Å of both atoms' shortest: F–Mg 10.7 per nm² at 2.02–2.13 Å, Tl–O 3.6 per nm² at 2.23 Å", "structure": {"cell_A": [[4.739, 0.0, 0.0], [0.0, 5.941, 0.0], [0.0, 0.0, 53.76]], "symbols": "Mg O O Si O O Mg Mg O O Si O O Mg Mg O O Si O O Mg Mg O O Si O O Mg Mg O O Si O O Mg Mg O O Si O O Mg Mg O O Si O O Mg Mg O O Si O O Mg F F Tl Tl F F F F F F Tl Tl F F F F F F Tl Tl F F F F F F Tl Tl F F F F F F Tl Tl F F F F F F Tl Tl F F F F", "substrate_atoms": 56, "positions_from_the_learned_potential_A": [[2.18, 4.46, 6.68], [1.32, 0.15, 6.9], [1.33, 2.82, 6.9], [1.98, 1.49, 7.57], [3.56, 1.49, 7.73], [3.47, 4.46, 8.08], [4.7, 2.93, 8.56], [4.7, 0.05, 8.56], [1.27, 1.49, 9.09], [1.12, 4.46, 9.48], [2.72, 4.46, 9.58], [3.43, 5.75, 10.27], [3.43, 3.16, 10.27], [2.39, 1.49, 10.81], [0.05, 4.46, 11.38], [1.06, 0.19, 11.99], [1.06, 2.78, 11.99], [0.35, 1.49, 12.69], [3.47, 1.49, 12.72], [3.69, 4.46, 13.09], [2.37, 2.97, 13.64], [2.37, 0.0, 13.64], [1.05, 1.49, 14.19], [1.27, 4.46, 14.57], [4.39, 4.46, 14.59], [3.68, 5.75, 15.3], [3.68, 3.16, 15.3], [4.7, 1.49, 15.9], [2.33, 4.46, 16.44], [1.31, 0.19, 17.05], [1.31, 2.78, 17.05], [2.02, 1.49, 17.75], [3.64, 1.49, 17.77], [3.42, 4.46, 18.15], [0.0, 2.97, 18.7], [0.0, 0.0, 18.7], [1.32, 1.49, 19.25], [1.1, 4.46, 19.63], [2.72, 4.46, 19.65], [3.43, 5.75, 20.35], [3.43, 3.16, 20.35], [2.4, 1.48, 21.0], [0.03, 4.45, 21.6], [1.05, 0.2, 22.06], [1.06, 2.77, 22.02], [0.34, 1.5, 22.78], [3.47, 1.51, 22.8], [3.69, 4.34, 23.33], [2.29, 3.04, 23.71], [2.4, 0.03, 23.81], [1.08, 1.55, 24.25], [1.28, 4.53, 24.48], [4.46, 4.58, 24.81], [3.74, 0.02, 25.27], [4.11, 3.36, 25.86], [0.09, 1.45, 25.99], [3.82, 3.55, 47.08], [3.15, 0.59, 47.07], [2.57, 2.29, 45.81], [4.4, 5.26, 45.81], [1.59, 4.26, 45.97], [0.65, 1.29, 45.97], [3.07, 0.56, 44.48], [3.91, 3.52, 44.48], [1.55, 2.49, 43.61], [0.69, 5.45, 43.61], [2.11, 0.77, 42.31], [0.13, 3.74, 42.31], [2.9, 4.71, 42.3], [4.09, 1.74, 42.3], [0.68, 5.47, 41.02], [1.57, 2.5, 41.03], [3.94, 3.55, 40.11], [3.05, 0.58, 40.11], [2.51, 2.3, 38.82], [4.48, 5.28, 38.82], [1.72, 4.28, 38.83], [0.54, 1.31, 38.83], [3.04, 0.58, 37.53], [3.94, 3.55, 37.53], [1.56, 2.49, 36.61], [0.67, 5.47, 36.62], [2.1, 0.77, 35.32], [0.14, 3.74, 35.32], [2.9, 4.74, 35.3], [4.07, 1.77, 35.31], [0.68, 5.47, 34.03], [1.57, 2.5, 34.03], [3.94, 3.55, 33.12], [3.05, 0.58, 33.12], [2.47, 2.37, 31.91], [4.44, 5.27, 31.84], [1.7, 4.38, 31.78], [0.57, 1.31, 31.72], [3.05, 0.67, 30.53], [3.83, 3.53, 30.56], [1.39, 2.64, 29.47], [0.58, 5.4, 29.5], [2.1, 0.8, 28.55], [0.14, 3.82, 27.99], [2.93, 4.73, 28.24], [4.06, 1.63, 27.93], [0.96, 5.74, 26.95], [1.61, 2.32, 26.94]], "relaxed_positions_A": [[2.18, 4.46, 6.68], [1.32, 0.15, 6.9], [1.33, 2.82, 6.9], [1.98, 1.49, 7.57], [3.56, 1.49, 7.73], [3.47, 4.46, 8.08], [4.7, 2.93, 8.56], [4.7, 0.05, 8.56], [1.27, 1.49, 9.09], [1.12, 4.46, 9.48], [2.72, 4.46, 9.58], [3.43, 5.75, 10.27], [3.43, 3.16, 10.27], [2.39, 1.49, 10.81], [0.05, 4.46, 11.38], [1.06, 0.19, 11.99], [1.06, 2.78, 11.99], [0.35, 1.49, 12.69], [3.47, 1.49, 12.72], [3.69, 4.46, 13.09], [2.37, 2.97, 13.64], [2.37, 0.0, 13.64], [1.05, 1.49, 14.19], [1.27, 4.46, 14.57], [4.39, 4.46, 14.59], [3.68, 5.75, 15.3], [3.68, 3.16, 15.3], [4.7, 1.49, 15.9], [2.33, 4.46, 16.44], [1.31, 0.19, 17.05], [1.31, 2.78, 17.05], [2.02, 1.49, 17.75], [3.64, 1.49, 17.77], [3.42, 4.46, 18.15], [0.0, 2.97, 18.7], [0.0, 0.0, 18.7], [1.32, 1.49, 19.25], [1.1, 4.46, 19.63], [2.72, 4.46, 19.65], [3.43, 5.75, 20.35], [3.43, 3.16, 20.35], [2.4, 1.48, 20.95], [0.02, 4.45, 21.54], [1.04, 0.19, 22.1], [1.04, 2.77, 22.03], [0.34, 1.49, 22.78], [3.46, 1.51, 22.82], [3.71, 4.34, 23.38], [2.27, 3.06, 23.65], [2.41, 0.04, 23.82], [1.07, 1.56, 24.26], [1.3, 4.54, 24.53], [4.47, 4.58, 24.84], [3.75, 0.02, 25.33], [4.16, 3.38, 25.94], [0.12, 1.46, 25.99], [3.84, 3.57, 47.05], [3.18, 0.6, 47.05], [2.59, 2.3, 45.78], [4.43, 5.27, 45.78], [1.61, 4.28, 45.94], [0.67, 1.3, 45.94], [3.09, 0.57, 44.45], [3.93, 3.54, 44.45], [1.57, 2.5, 43.58], [0.71, 5.47, 43.58], [2.13, 0.78, 42.28], [0.16, 3.75, 42.28], [2.92, 4.73, 42.27], [4.11, 1.75, 42.27], [0.7, 5.48, 40.99], [1.59, 2.51, 41.0], [3.97, 3.56, 40.08], [3.07, 0.6, 40.08], [2.54, 2.31, 38.79], [4.5, 5.3, 38.79], [1.74, 4.29, 38.8], [0.56, 1.33, 38.8], [3.07, 0.59, 37.5], [3.97, 3.57, 37.5], [1.58, 2.5, 36.58], [0.7, 5.49, 36.59], [2.13, 0.79, 35.29], [0.16, 3.75, 35.29], [2.93, 4.75, 35.27], [4.1, 1.79, 35.28], [0.7, 5.48, 34.0], [1.59, 2.51, 34.0], [3.97, 3.56, 33.09], [3.07, 0.6, 33.09], [2.49, 2.37, 31.84], [4.47, 5.27, 31.78], [1.73, 4.39, 31.8], [0.59, 1.31, 31.74], [3.08, 0.65, 30.52], [3.88, 3.51, 30.55], [1.46, 2.62, 29.52], [0.62, 5.4, 29.53], [2.16, 0.8, 28.5], [0.19, 3.83, 27.99], [2.95, 4.72, 28.3], [4.13, 1.63, 27.98], [1.0, 5.76, 26.96], [1.66, 2.32, 26.96]], "largest_force_eV_per_A": 0.039}, "notes_on_the_results": {"warnings": ["The slab of TlF₃ carries a field, by which its levels are put 0.20 eV lower at the interface than in its middle. The values are less sure for that.", "In r²SCAN's narrower gaps the two crystals' bands overlap, so charge that passes between them may make the offsets too small.", "The calculated cell of TlF₃ differs in shape from its measured one by over 5%, so the fit and the strains may not be the real crystal's."]}, "run_times": ["structure search with the learned potential PET-MAD and D3 (104 atoms): 287 s on 16 vCPUs (AMD EPYC).", "r²SCAN+rVV10 potentials and edges of a bulk crystal in our DFT code, 2 runs (16 to 28 atoms): 5 to 7 s each on 16 vCPUs (AMD EPYC, Intel Xeon).", "HSE06 band edges of a bulk crystal in our DFT code, 2 runs (16 to 28 atoms): 10 to 14 s each on 16 vCPUs (AMD EPYC, Intel Xeon).", "r²SCAN+rVV10 relaxation of a slab in our DFT code, 3 runs (48 to 104 atoms): 82 to 277 s each on 16 vCPUs (Intel Xeon).", "r²SCAN+rVV10 single point of a slab in our DFT code, 3 runs (48 to 104 atoms): 36 to 104 s each on 16 vCPUs (Intel Xeon)."]}